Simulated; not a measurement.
{"formula": "Al4Cr2O9", "space_group": "P-3c1", "property": "electronic permittivity and Born charges", "method": {"name": "HSE06 perturbation theory, with the ions held, on the structure from r²SCAN+U (U = 1 eV on Cr), in its magnetic order and averaged over that order's domains", "program": "dft", "known_error": "In our tests of HSE06 on 15 magnetic insulators, beside four in which it gave no value or didn't finish, the electronic permittivity was typically 6% from the measured one, and no crystal's mean error was much over 10%, except in two compounds of Eu, whose values were 20 and 51% too high."}, "notes": ["The indices and the reflectance, at normal incidence, hold well below the gap and above the vibrations, and the polarisability is by Clausius and Mossotti's relation. A single permittivity is a mean over directions, and the single index and the reflectance follow from the mean electronic permittivity. The principal indices are listed lowest first, and the birefringence is their spread.", "Tensors have x along a and y in the plane of a and b, and a Born tensor is that of the atom at its site's listed position, with a row for each direction of the field. An element's sites are numbered in the structure's order.", "The structure's stability wasn't tested in HSE06.", "The remaining notes are on the crystal's structure and ground state.", "In our tests on oxides, the gap in r²SCAN with a U missed measured ones by 0.5 eV on average, and was about as often too wide as too narrow.", "r²SCAN+U can choose the wrong magnetic order, or give one to a crystal that really has none."], "structure": {"cell": {"a": 4.843, "c": 13.16}, "sites": [["Al", "4d", "1/3", "2/3", 0.019], ["Al", "4d", "1/3", "2/3", 0.3176], ["Cr", "4c", 0, 0, 0.1505], ["O", "6f", 0.3191, 0, 0.25], ["O", "12g", 0.0279, 0.3724, 0.9179]], "relaxed_in": "r²SCAN+U (U = 1 eV on Cr)", "starting_structure": "a calculated one from the Alexandria database"}, "values": {"electronic_permittivity": 3.72, "refractive_index": 1.93, "principal_refractive_indices": [1.926, 1.931, 1.931], "birefringence": 0.005, "reflectance_below_the_gap": 0.101, "electronic_polarisability_Å3_per_formula_unit": 15.2, "electronic_permittivity_tensor": [[3.73, 0, 0], [0, 3.73, 0], [0, 0, 3.71]], "born_charges_e": [{"site": "Al1", "mean": 3.26, "tensor": [[3.09, -0.01, 0], [0.01, 3.09, 0], [0, 0, 3.59]]}, {"site": "Al2", "mean": 3.04, "tensor": [[3.23, -0.2, 0], [0.2, 3.23, 0], [0, 0, 2.66]]}, {"site": "Cr", "mean": 2.99, "tensor": [[3.01, 0.03, 0], [-0.03, 3.01, 0], [0, 0, 2.96]]}, {"site": "O1", "mean": -1.98, "tensor": [[-2.43, 0, 0], [0, -1.61, 0.28], [0, 0.41, -1.91]]}, {"site": "O2", "mean": -2.11, "tensor": [[-1.89, 0.13, 0.35], [0.1, -2.31, -0.4], [0.47, -0.4, -2.11]]}]}, "ground_state": {"method": "r²SCAN+U", "program": "dft", "energy_above_hull_meV_per_atom": 16, "magnetic_order": "antiferromagnetic"}, "run_times": {"this_property": ["HSE06 single point (60 atoms, 6 k-points, spin-polarised): 2.1 min on 16 vCPUs (Intel Xeon).", "HSE06 DFPT permittivity and Born charges with their ground state (60 atoms, 6 k-points, further k-points of its own for the field's response, spin-polarised): 23 min on 32 vCPUs (Intel Xeon).", "Together these used 13 vCPU-hours."]}}